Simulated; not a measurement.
{"formula": "LiCd2GaS4", "space_group": "I-42m", "property": "band gap under pressure", "method": {"name": "r²SCAN, from cells of slightly less and more volume with the shape and atoms relaxed, at 0 K", "program": "dft", "known_error": "In our tests of r²SCAN on nine mostly stiff crystals without moments, the gap's dE/d ln V was on average 1.0 eV from the measured one and its dE/dP 7 meV per GPa, though a soft crystal's error per GPa can be many times that."}, "notes": ["The remaining notes are on the crystal's structure and ground state.", "The gap in r²SCAN is typically 20 to 30% too narrow, by our tests."], "values": {"gap_slope_with_pressure_meV_per_GPa": 54.3, "gap_slope_with_log_volume_eV": -2.83, "least_direct_gap_slope_with_log_volume_eV": -2.83, "hydrostatic_bulk_modulus_GPa": 52.2}, "structure": {"cell": {"a": 5.745, "c": 11.006}, "sites": [["Li", "2a", 0, 0, 0], ["Cd", "4d", 0, 0.5, 0.25], ["Ga", "2b", 0, 0, 0.5], ["S", "8i", 0.2366, 0.2366, 0.3874]], "relaxed_in": "r²SCAN", "starting_structure": "a calculated one, made by putting other elements into a structure from the Materials Project or the Crystallography Open Database and relaxing it with the learned potential PET-OMat"}, "ground_state": {"method": "r²SCAN", "program": "dft", "energy_above_hull_meV_per_atom": 6, "band_gap_eV": 2.5, "magnetic_order": "none"}, "notes_on_the_results": {"notes": ["With 2% less and more volume (steps of 0.02 in ln V), and the shape and atoms relaxed, the pressure changes by +1.09 and −1.00 GPa, which is a bulk modulus of 52.2 GPa. Each 1% of volume changes a by 0.37% and c by 0.26%.", "The r²SCAN gap changes by +56 meV when squeezed and by −57 meV when stretched, so dE/d ln V is −2.83 eV and dE/dP is 54.3 meV per GPa.", "The gap stays direct, so the least direct gap has nearly the same slope."]}, "run_times": {"this_property": ["r²SCAN relaxation in a fixed cell, 5 runs (8 atoms, 200 k-points): from 12 s (1 step) to 25 s (4 steps) on 4 vCPUs (Intel Xeon), summing to 94 s.", "r²SCAN single point with band energies, 3 runs (8 atoms, 75 k-points, bands at 37 k-points): 11 to 12 s each on 4 vCPUs, summing to 34 s.", "Together these used 8.5 vCPU-minutes."]}}